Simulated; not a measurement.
{"material": "amorphous Hf₅₄Sr₄₆ oxide", "family": "amorphous high-κ oxides", "design": {"base": "Hf", "second": "Sr", "second_percent": 46, "third": null, "third_percent": 0, "fourth": null, "fourth_percent": 0, "nitrogen": 0}, "nominal_atomic_percent": {"Hf": 21.26, "O": 60.63, "Sr": 18.11}, "method": "One cell of this glass, which learned potentials quenched from the melt and DFT then relaxed. One cell's values scatter about the glass's. Springs kept the hot anions from pairing. So fast a quench leaves more disorder than a real glass has, and the composition may really crystallise or unmix. VASP then calculated the cells in r²SCAN+rVV10 at one k-point, without spin. A cell counts as relaxed if no force is over 0.15 eV/Å. A learned potential proposes how the ions follow a strain or a field, and directions in which it slides are pinned. That can leave one cell's modulus a fifth too high. The moduli are Voigt's averages, an upper bound. Neighbours are counted within 1.32 times the cation's usual distance to its three nearest anions, and their means are over the cations. The mean bond length averages each kind of bond's median. The formation energy is from the elements' crystals and molecules, whose runs had their own cutoff and k-meshes, with no correction. The electrons' responses are plain r²SCAN's. The spectrum is of independent electrons on a finer mesh, with the empty bands raised by HSE06's shift. Tauc's line is fitted where α is 30,000 to 200,000 per cm, and no gap is given where it ends well below the cells' lowest transitions. The index is at 633 nm, from ε∞ in a finite field, with that spectrum's dispersion.", "check_against_measurements": {"summary": "Against measurements on dense films and bulk glasses of oxides and oxynitrides, this method's mean error, and its root-mean-square error in a change, were: density 1% low and 5% (45 cases); Young's modulus 18% low and 21% (29 cases); index 1% high and 3% (34 cases); dielectric constant κ 3% low and 37% (76 cases); Tauc gap 13% low and 23% (31 cases, and 1 with no value). Over amorphous materials of all sorts, they were 1% high and 2% for 50 bond lengths, and 1% high and 13% for 53 coordination numbers. No formation energy or thermal conductivity was compared.", "properties": {"density": {"bar": "met", "least_change_taken_as_resolved": "12%"}, "Young's modulus": {"bar": "missed, with an error in a change of 21% (23% among films), against a bar of 11% and 64% for predicting no change", "least_change_taken_as_resolved": "26%"}, "refractive index": {"bar": "missed, with an error in a change of 4.1% among films, against a bar of 3.5% and 19% for predicting no change", "least_change_taken_as_resolved": "7%"}, "dielectric constant κ": {"bar": "missed, with an error in a change of 37% (45% among films), against a bar of 15% and 90% for predicting no change", "least_change_taken_as_resolved": "57%"}, "Tauc gap": {"bar": "missed, with an error in a change of 23%, against a bar of 9% and 39% for predicting no change", "least_change_taken_as_resolved": "26%"}, "mean bond length": {"bar": "missed, with an error in a change of 2.7% among films, against a bar of 2% and 22% for predicting no change", "least_change_taken_as_resolved": "4%"}, "mean coordination number": {"bar": "missed, with an error in a change of 13% (15% among films), against a bar of 10% and 69% for predicting no change", "least_change_taken_as_resolved": "17%"}}}, "atoms_in_the_cell": {"Hf": 21, "O": 60, "Sr": 18}, "density_g_per_cm3": 6.928, "youngs_modulus_gpa": 91.708, "mean_coordination": 6.0, "mean_bond_length_angstrom": 2.314, "formation_energy_ev_per_atom": -3.536, "static_dielectric_constant": 14.285, "refractive_index": 1.91, "tauc_gap_ev": 5.364, "bulk_modulus_gpa": 79.404, "shear_modulus_gpa": 35.07, "electronic_dielectric_constant": 3.549, "hse06_gap_between_levels_at_gamma_ev": 4.97, "failures": [], "structure_from_the_learned_potential": {"cubic_cell_side_angstrom": 11.516, "positions_angstrom": {"Hf": [[1.106, 11.299, 6.295], [10.023, 11.144, 4.801], [2.4, 8.344, 8.291], [3.923, 0.203, 3.661], [9.534, 10.967, 8.605], [7.061, 10.651, 3.642], [10.603, 11.27, 0.067], [3.703, 6.156, 11.116], [3.785, 2.786, 10.878], [5.917, 8.189, 1.278], [4.193, 8.547, 4.966], [4.243, 3.784, 2.473], [5.13, 8.813, 9.975], [8.524, 5.278, 6.623], [6.431, 6.379, 3.9], [0.407, 7.868, 0.029], [9.389, 1.767, 2.317], [2.482, 5.45, 5.572], [6.728, 2.278, 8.457], [9.458, 2.733, 10.5], [0.992, 1.699, 9.586]], "O": [[4.511, 4.571, 10.155], [11.204, 0.017, 9.519], [0.124, 0.925, 4.776], [1.159, 9.7, 7.445], [1.796, 6.649, 7.193], [5.126, 7.754, 3.102], [9.373, 9.164, 7.857], [7.417, 6.761, 2.112], [6.296, 7.305, 10.975], [2.924, 0.151, 5.548], [5.859, 4.557, 3.606], [10.354, 5.57, 7.206], [10.321, 11.208, 2.224], [3.902, 8.055, 0.467], [5.239, 2.77, 0.882], [2.753, 4.794, 3.54], [7.583, 3.232, 10.122], [10.161, 0.129, 6.717], [5.615, 7.168, 5.57], [1.36, 1.304, 7.595], [1.932, 3.493, 9.929], [0.427, 7.814, 2.078], [3.93, 7.184, 9.322], [5.546, 9.951, 0.07], [9.721, 4.236, 0.107], [9.0, 3.752, 5.283], [7.121, 3.926, 7.344], [3.395, 9.734, 3.497], [11.506, 9.825, 5.003], [8.016, 3.111, 2.422], [0.861, 7.756, 9.535], [11.373, 1.701, 11.392], [5.752, 1.554, 6.838], [0.602, 9.921, 0.296], [5.731, 0.314, 2.727], [3.445, 9.784, 9.451], [9.198, 10.291, 10.574], [1.745, 6.158, 0.059], [4.024, 4.702, 6.389], [8.22, 0.975, 8.752], [3.786, 8.911, 6.861], [4.073, 2.283, 3.947], [7.654, 6.641, 7.819], [7.277, 9.52, 2.056], [8.413, 0.742, 3.931], [5.721, 10.179, 5.036], [5.206, 1.739, 9.673], [2.761, 3.269, 1.151], [2.668, 1.078, 10.499], [10.061, 7.489, 0.042], [8.234, 6.42, 4.896], [10.835, 2.982, 9.028], [4.588, 5.553, 1.311], [2.643, 7.33, 4.748], [1.336, 3.835, 5.795], [10.861, 3.017, 2.628], [2.516, 0.452, 2.376], [8.929, 1.229, 0.403], [8.656, 9.641, 4.556], [6.352, 9.464, 8.631]], "Sr": [[0.612, 5.292, 8.823], [7.363, 8.632, 6.535], [1.486, 2.506, 3.556], [10.832, 2.766, 6.527], [3.026, 10.638, 0.23], [6.943, 4.638, 0.511], [5.409, 5.725, 7.961], [6.82, 2.65, 4.814], [3.416, 2.454, 6.543], [2.709, 6.975, 2.455], [9.404, 8.356, 2.287], [1.039, 10.057, 2.864], [6.516, 0.72, 0.226], [9.418, 4.862, 3.225], [8.496, 7.894, 9.78], [4.706, 11.018, 7.568], [11.107, 7.962, 6.621], [0.582, 4.006, 0.635]]}}, "structure_relaxed_by_dft": {"cubic_cell_side_angstrom": 11.464, "positions_angstrom": {"Hf": [[1.056, 11.253, 6.278], [9.967, 11.099, 4.771], [2.362, 8.313, 8.275], [3.913, 0.199, 3.659], [9.541, 10.895, 8.57], [7.013, 10.614, 3.628], [10.566, 11.216, 0.068], [3.669, 6.106, 11.067], [3.785, 2.767, 10.83], [5.898, 8.128, 1.275], [4.156, 8.525, 4.949], [4.25, 3.776, 2.468], [5.091, 8.766, 9.946], [8.487, 5.255, 6.541], [6.404, 6.374, 3.894], [0.383, 7.824, 0.058], [9.357, 1.741, 2.308], [2.471, 5.427, 5.56], [6.724, 2.242, 8.396], [9.424, 2.714, 10.442], [1.008, 1.698, 9.551]], "O": [[4.565, 4.551, 10.138], [11.205, 11.459, 9.502], [0.118, 0.92, 4.709], [1.117, 9.642, 7.406], [1.78, 6.608, 7.179], [5.095, 7.729, 3.098], [9.349, 9.105, 7.801], [7.372, 6.72, 2.09], [6.27, 7.257, 10.901], [2.888, 0.127, 5.513], [5.858, 4.544, 3.61], [10.319, 5.488, 7.14], [10.254, 11.141, 2.238], [3.888, 8.002, 0.448], [5.222, 2.753, 0.882], [2.756, 4.784, 3.532], [7.547, 3.209, 10.05], [10.211, 0.134, 6.703], [5.572, 7.146, 5.564], [1.392, 1.296, 7.574], [1.972, 3.492, 9.874], [0.392, 7.744, 2.117], [3.884, 7.138, 9.29], [5.526, 9.898, 0.088], [9.667, 4.243, 0.088], [8.94, 3.747, 5.192], [7.104, 3.891, 7.276], [3.374, 9.678, 3.421], [11.434, 9.767, 4.968], [7.949, 3.052, 2.323], [0.808, 7.722, 9.51], [11.326, 1.705, 11.349], [5.755, 1.495, 6.784], [0.611, 9.861, 0.338], [5.705, 0.328, 2.689], [3.396, 9.737, 9.442], [9.168, 10.229, 10.516], [1.71, 6.131, 0.073], [4.02, 4.676, 6.376], [8.266, 0.994, 8.683], [3.745, 8.875, 6.85], [4.075, 2.278, 3.95], [7.637, 6.605, 7.774], [7.245, 9.472, 2.054], [8.365, 0.75, 3.926], [5.643, 10.167, 5.002], [5.182, 1.704, 9.599], [2.758, 3.294, 1.141], [2.666, 1.065, 10.485], [9.982, 7.449, 0.088], [8.23, 6.446, 4.846], [10.816, 2.97, 8.988], [4.587, 5.548, 1.324], [2.592, 7.317, 4.739], [1.345, 3.806, 5.773], [10.799, 3.033, 2.607], [2.498, 0.488, 2.379], [8.912, 1.2, 0.386], [8.584, 9.609, 4.566], [6.303, 9.45, 8.6]], "Sr": [[0.595, 5.27, 8.803], [7.31, 8.627, 6.527], [1.486, 2.508, 3.524], [10.771, 2.781, 6.481], [3.035, 10.583, 0.284], [6.88, 4.643, 0.423], [5.401, 5.709, 7.941], [6.768, 2.618, 4.781], [3.414, 2.436, 6.513], [2.687, 6.954, 2.451], [9.352, 8.311, 2.321], [1.033, 10.027, 2.866], [6.5, 0.711, 0.251], [9.301, 4.849, 3.089], [8.472, 7.844, 9.734], [4.61, 10.996, 7.589], [11.064, 7.895, 6.532], [0.573, 4.008, 0.645]]}}, "run_times": ["melt and quench on the learned potential PET-MAD-S 1.6 (with VASP's single points, to correct its pressure), 6 runs (99 atoms): 5,828 to 7,286 s each on 4 vCPUs (Intel Xeon).", "r²SCAN+rVV10 relaxation in VASP, 6 runs (99 atoms): 505 to 1,913 s each on 16 vCPUs (AMD EPYC, Intel Xeon).", "r²SCAN response to a field in VASP, 4 runs (99 atoms): 1,070 to 2,407 s each on 16 vCPUs (AMD EPYC, Intel Xeon).", "r²SCAN+rVV10 force constants in VASP, 4 runs (99 atoms): 557 to 856 s each on 16 vCPUs (AMD EPYC, Intel Xeon).", "r²SCAN+rVV10 elastic constants in VASP, 6 runs (99 atoms): 838 to 1,699 s each on 16 vCPUs (AMD EPYC, Intel Xeon).", "HSE06 levels in VASP, 4 runs (99 atoms): 261 to 386 s each on 16 vCPUs (AMD EPYC).", "r²SCAN optical spectrum in VASP, 4 runs (99 atoms): 525 to 1,465 s each on 16 vCPUs (AMD EPYC, Intel Xeon)."]}